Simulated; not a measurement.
{"formula": "FePd3Pt4", "space_group": "C2/m", "property": "relaxed structure and formation energy", "method": {"name": "r²SCAN", "program": "dft", "known_error": "On magnetic metals in our tests, it missed measured formation enthalpies by 0.08 eV per atom and volumes by 2% on average. Its competing phases and elements may have used any of our builds. Put on one zero, their energies agreed within 0.13 meV per atom in nine of ten, but about one magnetic run in fifty ended in another state."}, "notes": ["A learned potential took the relaxation's first steps, and DFT finished it. No distortion of lower symmetry was looked for, except any that an order of spins or orbitals brings, so the crystal may be unstable against one.", "The values with spin–orbit coupling rest on a further run, with no atom moved and the spins started along c. All the others leave it out.", "The hull is built from a list of measured and predicted phases of these elements, in the same method. Most of those were relaxed by a learned potential and then loosely by DFT, which in a few left the potential's cell as it was.", "In our tests the cohesive energies of 22 transition metals missed by 0.4 eV per atom on average, and a compound carries its elements' errors in proportion.", "The states at the Fermi level are averaged over about 0.1 eV.", "A label such as Pd1 counts that element's sites, in the structure's order.", "The formation energy is relative to ferromagnetic bcc Fe, fcc Pd (ferromagnetic in r²SCAN, unlike the real metal; the moments lower that metal by about 10 meV per Pd atom) and fcc Pt.", "r²SCAN puts the magnetic metals Cr, Fe and Co too low in energy beside many of their compounds, so one that has been made can seem unstable, most of all where that element is among its competing phases. In our tests, the formation energies of CoSb, Co₂P, Zr₂Co, HfCo₂, FeGe, FeSi and Cr₃Si lay about 0.1 to 0.2 eV per atom above measured ones, but those of Pt's alloys with Cr or Fe (CrPt₃, FePt, FePt₃ and Fe₃Pt) lay about as far below.", "r²SCAN can give a metal moments that are too large, or that the real one lacks, and can choose the wrong order."], "structure": {"cell": {"a": 18.11, "b": 2.761, "c": 4.776, "beta": 95.12}, "sites": [["Fe", "2a", 0, 0, 0], ["Pd", "2d", 0, 0.5, 0.5], ["Pd", "4i", 0.2508, 0, 0.7512], ["Pt", "4i", 0.1226, 0, 0.3725], ["Pt", "4i", 0.3799, 0, 0.1231]], "relaxed_in": "r²SCAN", "before_relaxation": {"source": "a calculated one from the Alexandria database", "space_group": "C2/m", "cell": {"a": 18.251, "b": 2.778, "c": 4.82, "beta": 95.2}, "sites": [["Fe", "2a", 0, 0, 0], ["Pd", "2d", 0, 0.5, 0.5], ["Pd", "4i", 0.2504, 0, 0.7512], ["Pt", "4i", 0.1228, 0, 0.3731], ["Pt", "4i", 0.3799, 0, 0.1222]]}}, "values": {"formation_energy_eV_per_atom": -0.149, "energy_above_hull_meV_per_atom": 27, "cohesive_energy_eV_per_atom": 5.11, "band_gap_eV": 0.0, "states_at_fermi_level_per_eV_per_atom": 0.85, "unenhanced_sommerfeld_coefficient_mJ_per_K2_per_mol_of_atoms": 1.99, "density_g_per_cm3": 16.13, "volume_Å3_per_atom": 14.87, "magnetic_order": "ferromagnetic", "kind_of_order_is_decided_in_this_method": true, "net_moment_μB_per_formula_unit": 5.96, "formation_energy_with_spin_orbit_eV_per_atom": -0.144, "band_gap_with_spin_orbit_eV": 0.0, "states_at_fermi_level_with_spin_orbit_per_eV_per_atom": 0.91, "dimensions_of_bonding": 3, "is_polar": false, "nearest_neighbours_Å": {"Fe–Pt": 2.68, "Pd–Pt": 2.7, "Pd–Pd": 2.75}, "neighbours": {"Fe": "6 Pt (4 at 2.68 and 2 at 2.72 Å), 4 Pd at 2.76 Å and 2 Fe at 2.76 Å [cuboctahedron]", "Pd1": "6 Pt (2 at 2.70 and 4 at 2.73 Å), 4 Fe at 2.76 Å and 2 Pd at 2.76 Å [cuboctahedron]", "Pd2": "6 Pd (2 at 2.75, 2 at 2.76 and 2 at 2.77 Å) and 6 Pt (2 at 2.79, 2 at 2.81 and 2 at 2.85 Å) [cuboctahedron]", "Pt1": "1 Fe at 2.72 Å, 5 Pd (2 at 2.73, 2 at 2.79 and 1 at 2.81 Å) and 6 Pt (2 at 2.74, 2 at 2.76 and 2 at 2.78 Å) [cuboctahedron]", "Pt2": "2 Fe at 2.68 Å, 4 Pd (1 at 2.70, 1 at 2.81 and 2 at 2.85 Å) and 6 Pt (2 at 2.74, 2 at 2.76 and 2 at 2.78 Å) [cuboctahedron]"}, "lowest_mixture_of_other_formulas": [{"formula": "FePd2Pt5", "space_group": "I4/mmm", "share_of_atoms": 0.643, "formation_energy_eV_per_atom": -0.191, "structure_is_from": "Alexandria"}, {"formula": "FePd6Pt2", "space_group": "P4_2/mnm", "share_of_atoms": 0.321, "formation_energy_eV_per_atom": -0.135, "structure_is_by_analogy": true}, {"formula": "FePt3", "space_group": "Pm-3m", "share_of_atoms": 0.036, "formation_energy_eV_per_atom": -0.297, "structure_is_from": "the Materials Project"}], "energy_above_that_mixture_meV_per_atom": 27}, "notes_on_the_results": {"notes": ["Another structure of this formula, one from Alexandria in space group I4/mmm, lies 24 meV per atom below the crystal. That structure has a formation energy of −0.173 eV per atom and 14.8 Å³ per atom, and is listed with 8 atoms in its primitive cell. On its own mesh of k-points, that structure's gap is zero in r²SCAN."]}, "run_times": {"relaxation_and_ground_state": ["The learned potential PET-OMat, first guess at the structure, which DFT may not use (8 atoms): 10 s on 4 vCPUs (AMD EPYC).", "r²SCAN single point, 2 runs (8 atoms): 8 s (64 k-points, spin-polarised) and 10 s (384 k-points, light settings) on 4 vCPUs (AMD EPYC).", "r²SCAN single point, 18 runs (spin-polarised): from 10 s (8 atoms, 392 k-points, light settings) to 2.1 min (32 atoms, 160 k-points, light settings) on 16 vCPUs, summing to 11 min.", "r²SCAN relaxation, 4 runs (spin-polarised): from 18 s (8 atoms, 320 k-points, 5 steps) to 73 s (16 atoms, 405 k-points, 4 steps) on 16 vCPUs, summing to 3.1 min.", "r²SCAN single point with band energies (8 atoms, 768 k-points, bands at 477 k-points, spin-polarised): 44 s on 16 vCPUs (AMD EPYC).", "r²SCAN single point with density of states (8 atoms, 225 k-points, 1,800-point k-mesh for the density of states, spin-polarised): 24 s on 16 vCPUs (AMD EPYC).", "r²SCAN+SOC single point with density of states (8 atoms, 225 k-points, 1,800-point k-mesh for the density of states): 69 s on 16 vCPUs (AMD EPYC).", "Together these used 4.3 vCPU-hours."]}}